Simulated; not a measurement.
{"formula": "TmCu4Ag", "space_group": "F-43m", "property": "electric field gradients and quadrupole couplings", "method": {"name": "r²SCAN", "program": "our DFT code", "known_error": "In our tests on 74 crystals, 83 quadrupole couplings of various elements lay typically 10% from the measured ones, and within 25% four times in five, though small ones can be far off."}, "notes": ["The gradients are for atoms at rest. Vzz is the tensor's principal value of largest size. A coupling is the size of eQVzz/h, for the isotope's tabulated quadrupole moment Q (Stone, IAEA, INDC(NDS)-0833, 2021).", "In our tests on five metals of lanthanides with 4f in the core, each relaxed in both codes, our DFT code's and VASP's gradients at atoms other than the lanthanide and Pt differed by up to a quarter, and small ones and their asymmetries by more.", "Any hyperfine field from the 4f moments of Tm is left out.", "The remaining notes are on the crystal's structure and ground state.", "Tm is calculated as trivalent, with its 4f electrons held in the core, so their moment and levels are left out. Its PAW file is pslibrary's, regenerated with an added f projector that was set by agreement with VASP."], "structure": {"cell": {"a": 7.028}, "sites": [["Tm", "4a", 0, 0, 0], ["Cu", "16e", 0.6242, 0.6242, 0.6242], ["Ag", "4c", 0.25, 0.25, 0.25]], "relaxed_in": "r²SCAN", "starting_structure": "a calculated one from the Materials Project"}, "values": {"sites": {"Tm": {"Vzz_1e21_V_per_m2": 0.0}, "Cu": {"Vzz_1e21_V_per_m2": -4.07, "asymmetry": 0.0, "Vzz_axis": "along ⟨111⟩", "isotope": "63Cu", "quadrupole_coupling_size_MHz": 21.6, "highest_NQR_line_MHz": 10.8}, "Ag": {"Vzz_1e21_V_per_m2": 0.0}}}, "ground_state": {"method": "r²SCAN", "program": "our DFT code", "energy_above_hull_meV_per_atom": 0, "magnetic_order_without_4f_moments": "none"}, "notes_on_the_results": {"notes": ["Among the atoms of Cu, Vzz lies along 4 different directions.", "By Löwdin's projections, Cu's d orbitals hold 9.75 electrons, and dxy + dx²−y² − (dxz + dyz)/2 − dz² is 0.00, with z along the axis of Vzz. These counts move charge from anions to cations, so they compare only between sites with like neighbours, and to about 0.03 electron. A positive imbalance makes Vzz more positive, but uneven p orbitals, which aren't counted, often outweigh it."]}, "run_times": {"this_property": ["Our DFT code, r²SCAN single point with electric field gradients, 2 runs (6 atoms): 54 s (13×13×13 k-mesh) and 91 s (17×17×17 k-mesh) on 4 vCPUs (Intel Xeon).", "Our DFT code, r²SCAN single point (6 atoms, 1,024 k-points): 38 s on 4 vCPUs (Intel Xeon).", "Together these used 12 vCPU-minutes."]}}